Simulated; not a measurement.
{"formula": "Rb2Pb2USe6", "space_group": "C2/m", "property": "Bader charges", "method": {"name": "r²SCAN+rVV10, with Bader's analysis of the density", "program": "our DFT code", "known_error": "In our tests on over 100 crystals, our DFT code's and VASP's mean charges of an element differed by 0.01 e in the median, and by about 0.3 e at most, in perchlorates, where our DFT code's match a calculation with all the electrons."}, "notes": ["A Bader charge is not an oxidation state: in a salt it's usually smaller, and in an alloy it also counts how the atoms share the space.", "Our own script averages the atoms' charges, and gives any maximum of the density on a bond between two like atoms of a non-metal or metalloid to those atoms.", "The values leave out spin–orbit coupling.", "The remaining notes are on the crystal's structure and ground state.", "Without spin–orbit coupling, the gap in r²SCAN+rVV10 of a compound of Pb, Bi or Po can be far wider than the real one, as it is in PbTe and Bi₂Te₃.", "With spin–orbit coupling a gap in r²SCAN+rVV10 is usually too narrow, so it needn't be nearer the real one than the gap without."], "structure": {"cell": {"a": 7.479, "b": 12.741, "c": 8.306, "beta": 108.73}, "sites": [["Rb", "4g", 0, 0.1786, 0], ["Pb", "4h", 0, 0.3317, 0.5], ["U", "2c", 0, 0, 0.5], ["Se", "4i", 0.2244, 0, 0.3034], ["Se", "8j", 0.2219, 0.1493, 0.699]], "relaxed_in": "r²SCAN+rVV10", "starting_structure": "a calculated one from the Alexandria database"}, "values": {"mean_charges_e": {"Rb": 0.81, "Pb": 0.97, "U": 1.99, "Se": -0.92}, "mean_basin_volumes_Å3": {"Rb": 29.5, "Pb": 26.1, "U": 18.9, "Se": 37.9}}, "ground_state": {"method": "r²SCAN+rVV10", "program": "our DFT code", "energy_above_hull_meV_per_atom": 50, "magnetic_order": "none"}, "notes_on_the_results": {"notes": ["The basins leave out 5% of the cell, where the density is under 0.001 electrons per bohr³."]}, "run_times": {"this_property": ["Our DFT code, r²SCAN+rVV10 single point with Bader charges (11 atoms, 100 k-points): 15 s on 16 vCPUs (AMD EPYC)."]}}